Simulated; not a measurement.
{"formula": "Sc4CuAu3", "space_group": "R-3m", "property": "Bader charges", "method": {"name": "r²SCAN, with Bader's analysis of the density", "program": "our DFT code", "known_error": "In our tests on over 100 crystals, our DFT code's and VASP's mean charges of an element differed by 0.01 e in the median, and by about 0.3 e at most, in perchlorates, where our DFT code's match a calculation with all the electrons."}, "notes": ["Sites are numbered by element in the order of the structure's list, and are given only where an element's atoms differ by 0.05 e or more.", "A Bader charge is not an oxidation state: in a salt it's usually smaller, and in an alloy it also counts how the atoms share the space.", "Our own script averages the atoms' charges, and gives any maximum of the density on a bond between two like atoms of a non-metal or metalloid to those atoms.", "Electrons between the atoms, as in an electride, count as an atom's unless the density has a maximum there.", "The values leave out spin–orbit coupling."], "values": {"mean_charges_e": {"Sc": 1.63, "Cu": -1.06, "Au": -1.82}, "charges_of_unlike_sites_e": {"Au1": -1.7, "Au2": -1.87}, "mean_basin_volumes_Å3": {"Sc": 11.1, "Cu": 20.9, "Au": 28.5}}, "structure": {"cell": {"a": 4.734, "c": 23.322}, "sites": [["Sc", "6c", 0, 0, 0.1237], ["Sc", "6c", 0, 0, 0.3743], ["Cu", "3a", 0, 0, 0], ["Au", "3b", 0, 0, 0.5], ["Au", "6c", 0, 0, 0.2543]], "relaxed_in": "r²SCAN", "starting_structure": "a calculated one from the Alexandria database"}, "ground_state": {"method": "r²SCAN", "program": "our DFT code", "energy_above_hull_meV_per_atom": 6, "magnetic_order": "none"}, "run_times": {"this_property": ["Our DFT code, r²SCAN single point with Bader charges (8 atoms, 784 k-points): 27 s on 4 vCPUs (AMD EPYC)."]}}